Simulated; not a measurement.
{"formula": "C10H6CdN12", "space_group": "I4_1/amd", "property": "spin–orbit splittings at the band edges", "method": {"name": "r²SCAN with spin–orbit coupling", "program": "dft", "known_error": "In our tests on 11 semiconductors with no atom heavier than tellurium, r²SCAN's split-off energies were typically 5% under the measured ones (in Carrier and Wei, arXiv:cond-mat/0403409), while its gaps are usually too narrow, and its spin splittings have had only one test against measurement (Sakano et al., arXiv:1205.3005)."}, "notes": ["The bands, and so the gap, were made self-consistent with spin–orbit coupling, with no atom moved.", "The crystal has an inversion, which with time reversal keeps every level twofold, so no band's spins are split.", "Coordinates of k are in the reciprocal axes of the conventional cell.", "The remaining notes are on the crystal's structure and ground state.", "The gap in r²SCAN+rVV10 is typically 20 to 30% too narrow, by our tests."], "structure": {"origin_choice": 2, "cell": {"a": 6.448, "c": 32.548}, "sites": [["Cd", "4a", 0, 0.75, 0.125], ["C", "8e", 0, 0.25, 0.1218], ["C", "8e", 0, 0.25, 0.1665], ["C", "8e", 0, 0.25, 0.2479], ["C", "16h", 0, 0.0661, 0.2258], ["N", "16h", 0, 0.0647, 0.1848], ["N", "16h", 0, 0.0806, 0.0985], ["N", "16h", 0, 0.1484, 0.0596], ["H", "8e", 0, 0.25, 0.2812], ["H", "16h", 0, 0.0828, 0.7588]], "relaxed_in": "r²SCAN+rVV10", "starting_structure": "a measured one from the Crystallography Open Database"}, "values": {"r²SCAN_gap_without_the_coupling_eV": 3.54, "r²SCAN_gap_with_the_coupling_eV": 3.54, "valence_top_at": "near k = (0.38, 0, 0.04)", "conduction_bottom_at": "Γ", "valence_spin_splitting_meV": 0, "valence_spin_splitting_coefficient_α_eV_Å": 0, "conduction_spin_splitting_meV": 0, "conduction_spin_splitting_coefficient_α_eV_Å": 0}, "ground_state": {"method": "r²SCAN+rVV10", "program": "dft", "energy_above_hull_meV_per_atom": 261, "magnetic_order": "none"}, "notes_on_the_results": {"notes": ["Without the coupling, neither edge is a threefold level that lies clear of the other bands, so no split-off energy is given."]}, "run_times": {"this_property": ["r²SCAN single point (58 atoms, 25 k-points): 19 s on 4 vCPUs (AMD EPYC).", "r²SCAN single point (58 atoms, 64 k-points): 12 s on 16 vCPUs (AMD EPYC).", "r²SCAN single point with band energies, 2 runs (58 atoms, 25 k-points): 13 s (bands at 17 k-points) and 17 s (bands at 27 k-points) on 16 vCPUs (AMD EPYC).", "r²SCAN+SOC single point with band energies (58 atoms, 25 k-points, with a search for the band edges over many further k-points): 27 s on 16 vCPUs (AMD EPYC).", "Together these used 20 vCPU-minutes."]}}